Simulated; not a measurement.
{"formula": "Cd2Re2O7", "space_group": "I-4m2", "property": "relaxed structure and ground state", "method": {"name": "B3LYP", "program": "dft", "in_general": "The crystal is relaxed with density functional theory in a plane-wave PAW code, using B3LYP, a hybrid functional that was fitted to molecules, with a fifth of exact exchange, with spin. DFT starts from a learned potential's guess (PET-MAD or PET-OMat) where that lies near the starting structure, and from the starting structure too where the guess goes far. A few collinear magnetic orders are tried wherever a moment survives, and the relaxation keeps the starting symmetry unless such an order lowers it. All this is at 0 K, for perfectly ordered crystals, without zero-point energy, spin–orbit coupling, a Hubbard U or long-range dispersion forces. Here r²SCAN relaxes each crystal first and searches its magnetic orders. B3LYP then relaxes it again on a coarser k-mesh, and its energy is corrected to the usual mesh by the change that r²SCAN shows between the two. In HSE06, where we tested it, that leaves an error of about 2 meV per atom in an insulator, and up to 20 in a metal. Where both functionals give a crystal no moments and a gap of over 0.15 eV, and r²SCAN shows that the coarser mesh displaces its structure, that is corrected in the same way."}, "caution": "Some of these results are doubtful; see the notes after them.", "structure": {"cell": {"a": 7.293, "c": 10.399}, "sites": [["Cd", "8i", 0.2389, 0, 0.8636], ["Re", "8i", 0.2519, 0, 0.3765], ["O", "2a", 0, 0, 0], ["O", "2c", 0, 0.5, 0.25], ["O", "4e", 0, 0, 0.3052], ["O", "4f", 0, 0.5, 0.5792], ["O", "8g", 0.3116, 0.3116, 0], ["O", "8h", 0.3014, 0.8014, 0.25]], "relaxed_in": "B3LYP", "starting_structure": "a measured one from the Crystallography Open Database", "before_relaxation": {"space_group": "Fd-3m", "origin_choice": 2, "cell": {"a": 10.219}, "sites": [["Cd", "16c", 0, 0, 0], ["Re", "16d", 0.5, 0.5, 0.5], ["O", "8a", 0.125, 0.125, 0.125], ["O", "48f", 0.4411, 0.125, 0.125]]}}, "values": {"volume_Å3_per_atom": 12.57, "density_g_per_cm3": 8.52, "formation_energy_eV_per_atom": -1.491, "band_gap_eV": 0.97, "least_direct_gap_eV": 1.01, "magnetic_order": "antiferromagnetic", "net_spin_moment_μB_per_formula_unit": 0.0, "largest_atomic_spin_moment_μB": 0.77}, "measured": ["Measured at an unlisted temperature, in space group Fd-3m: a = 10.219 Å (Donohue et al., Inorganic Chemistry 4, 1152, 1965; COD 4344503). The relaxed volume is 3.7% larger. The relaxed crystal is less symmetric than the measured one: its cell's shape differs by strains of up to 0.6%, and its atoms are displaced by up to 0.15 Å."], "notes_on_the_results": {"notes": ["Relaxed Cd₂Re₂O₇: space group I-4m2, 22 atoms in the primitive cell, 12.57 Å³ per atom, 8.52 g/cm³", "The crystal began in space group Fd-3m with 22 atoms in the primitive cell, and lost some of that symmetry.", "Neighbours: Cd has 8 O at 2.24 to 2.94 Å. Re has 6 O at 1.87 to 1.99 Å [ReO₆ octahedron, angles 85 to 94°]. O1 and O2 have 4 Cd at 2.24 to 2.25 Å. O3, O5 and O6 have 2 Re at 1.94 to 1.99 Å (134 to 141° apart) and 2 Cd at 2.47 to 2.73 Å. O4 has 2 Re at 1.87 Å (151° apart) and 2 Cd at 2.94 Å. The shortest Cd–Cd distance is 3.48 Å, Cd–Re 3.56 Å and Re–Re 3.62 Å.", "Formation energy: −1.491 eV per atom, from hcp Cd (space group P6_3/mmc), hcp Re (space group P6_3/mmc) and O₂ molecules.", "Magnetism: undecided, since B3LYP can't rank its best parallel and opposed orders. The results here are for the one that is antiferromagnetic, with no net moment. Spins are parallel out to 3.62 Å, and opposed in 2/5 of the Re–Re pairs at 3.66 Å. The spins form (001) layers 2.6 Å apart, two up and two down. The pairs that O bridges at over 140° are Re–O–Re at 3.62 Å (151°), all parallel; and Re–O–Re at 3.65 Å (141°), all opposed. The moments within atomic spheres, whose radii are about 0.4 of each atom's shortest bond and so grow with it, are Re ±0.77, O2 ±0.04, O6 ±0.09, O4 ±0.11 μB. r²SCAN searched the magnetic orders from five collinear starts, and its best with opposed spins was then relaxed in B3LYP, as were parallel spins. In B3LYP it lies 4.8 meV per Re below them, give or take 110 on these k-meshes, which is too little to rank them. The order that can't be ranked against this one has a net moment. Only one of the two has a gap, so they may differ in the state of their orbitals and not just in the coupling of their spins. r²SCAN ranked the orders without a gap, which changes the couplings, so an order that wasn't tried in B3LYP may lie lower. So that difference isn't given as the energy between orders. In r²SCAN itself, the best order with opposed spins lies 1.2 meV per Re above parallel spins.", "B3LYP began from r²SCAN's result, and ran on a coarser k-mesh. r²SCAN makes this crystal a metal, unlike B3LYP, so it can't correct the energy for that mesh, which may leave it off by a few meV per atom.", "r²SCAN had relaxed the crystal to 12.17 Å³ per atom.", "The first relaxation, in r²SCAN, ended with no gap, so B3LYP was also started from the starting structure. That start ended within 4 meV per atom of the first, which is too near to rank them on these k-meshes. The first one's result is given.", "Band gap (B3LYP): 0.97 eV, indirect. The least direct gap is 1.01 eV. That is in the zone of the magnetic cell, which is twice as large as the crystal's primitive cell and folds its bands. On this structure r²SCAN has no gap."]}, "run_times": {"this_calculation": ["r²SCAN single point, 14 runs: from 4 s (22 atoms, 4×4×4 k-mesh, light settings) to 28 s (44 atoms, 16 k-points, spin-polarised) on 4 vCPUs (AMD EPYC), summing to 2.8 min.", "r²SCAN single point, 14 runs (spin-polarised): from 8 s (22 atoms, 432 k-points) to 67 s (44 atoms, 245 k-points) on 16 vCPUs, summing to 6.2 min.", "r²SCAN relaxation, 2 runs (spin-polarised): 11 s (22 atoms, 5×5×5 k-mesh, 4 steps) and 65 s (44 atoms, 72 k-points, 10 steps) on 16 vCPUs.", "r²SCAN+U single point, 18 runs (22 atoms, spin-polarised): from 5 s (3×3×3 k-mesh, light settings) to 23 s (4×4×4 k-mesh) on 4 vCPUs (AMD EPYC), summing to 3.3 min.", "r²SCAN+U single point, 7 runs (spin-polarised): from 6 s (22 atoms, 7×7×7 k-mesh) to 1.8 min (44 atoms, 245 k-points) on 16 vCPUs, summing to 4.3 min.", "r²SCAN+U search for the lowest filling of the orbitals, 4 runs (22 atoms, 2×2×2 k-mesh, spin-polarised, light settings): 6 to 93 s each on 4 vCPUs (AMD EPYC), summing to 3.2 min.", "r²SCAN+U single point, 4 runs (22 atoms, 4×4×4 k-mesh, light settings): from 6 s to 47 s (spin-polarised) on 4 vCPUs (AMD EPYC), summing to 89 s.", "r²SCAN+U single point (44 atoms, 32 k-points, spin-polarised, light settings): 41 s on 16 vCPUs (Intel Xeon).", "B3LYP single point, 5 runs (22 atoms, 32 k-points, spin-polarised): 68 s to 3.5 min each on 16 vCPUs, summing to 12 min.", "B3LYP single point, 3 runs (44 atoms, spin-polarised): from 8.5 min (18 k-points) to 18 min (16 k-points) on 32 vCPUs, summing to 38 min.", "PBEsol+U single point, 24 runs (spin-polarised): from 4 s (22 atoms, 2×2×2 k-mesh) to 65 s (44 atoms, 4 k-points) on 4 vCPUs (AMD EPYC), summing to 5.3 min.", "PBEsol+U search for the lowest filling of the orbitals, 5 runs (spin-polarised, light settings): from 53 s (22 atoms, 2×2×2 k-mesh) to 13 min (44 atoms, 4 k-points) on 4 vCPUs (AMD EPYC), summing to 31 min.", "B3LYP single point, 2 runs (44 atoms, 16 k-points, spin-polarised): 1.7 to 2.1 min each on 32 vCPUs.", "B3LYP single point (44 atoms, 18 k-points, spin-polarised): 1.7 min on 16 vCPUs (AMD EPYC).", "B3LYP relaxation, 2 runs (44 atoms, 16 k-points, spin-polarised): 4.1 min (6 steps) and 9.4 min (9 steps) on 32 vCPUs.", "B3LYP relaxation, 2 runs (22 atoms, 32 k-points, spin-polarised): 5.9 min (4 steps) and 8.0 min (5 steps) on 16 vCPUs.", "r²SCAN single point with band energies, 2 runs (44 atoms, 245 k-points, spin-polarised): 83 s (bands at 6 k-points) and 4.4 min (bands at 66 k-points) on 16 vCPUs (Intel Xeon).", "B3LYP single point with band energies (44 atoms, 18 k-points, bands at 1 k-point, spin-polarised): 3.6 min on 32 vCPUs (Intel Xeon).", "B3LYP single point with band energies (44 atoms, 18 k-points, bands at 1 k-point, spin-polarised): 10 min on 32 vCPUs (Intel Xeon).", "Together these used 52 vCPU-hours."]}}